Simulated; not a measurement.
{"formula": "NaScNp2O8", "space_group": "Cmmm", "property": "magnetic ground state among collinear orders", "method": {"name": "r²SCAN+U (U = 1 eV on Np)", "program": "dft", "known_error": "Our tests don't give its error for the magnetic order of a compound of Np or Pu, and it can choose the wrong order, or give one to a crystal that really has none."}, "notes": ["The moments are spins alone, and a site's is that within a sphere whose radius is about 0.4 of its atom's shortest bond.", "A label such as O3 counts that element's sites, in the structure's order.", "The values with spin–orbit coupling rest on a further run, with no atom moved and the spins started along c. All the others leave it out. A small change in an actinide's spin doesn't show that the coupling matters little.", "The moments on neptunium are the spins alone, without the orbital moment, which opposes the spin and is usually as large or larger. The real moments on neptunium, and their order, may be quite different, or they may vanish.", "With spin–orbit coupling a gap in r²SCAN+U is usually too narrow, so it needn't be nearer the real one than the gap without."], "caution": "Some of these results are doubtful; see the notes after them.", "structure": {"cell": {"a": 6.659, "b": 6.939, "c": 6.921}, "sites": [["Na", "2a", 0, 0, 0], ["Sc", "2d", 0, 0, 0.5], ["Np", "4l", 0, 0.5, 0.2495], ["O", "4i", 0, 0.3229, 0], ["O", "4j", 0, 0.3048, 0.5], ["O", "8o", 0.2117, 0, 0.2677]], "relaxed_in": "r²SCAN+U (U = 1 eV on Np)", "starting_structure": "a calculated one from the Alexandria database"}, "values": {"magnetic_order": "antiferromagnetic", "kind_of_order_is_decided_in_this_method": true, "net_moment_μB_per_formula_unit": 0.0, "site_moments_μB": {"Np": [0.96, -0.96], "O3": [0.05, -0.05]}, "with_spin_orbit": {"sizes_of_spin_moments_μB": {"Np": 0.88}}, "without_it_on_the_same_k_points": {"sizes_of_spin_moments_μB": {"Np": 0.96}}, "list_of_orders": [{"order": "the ground state's order (spins opposed in all of the Np–Np pairs at 3.46 Å, half at 4.81 Å, all at 6.66 Å, none at 6.92 Å and all at 6.94 Å)", "energy_meV_per_magnetic_atom": -5.7}, {"order": "spins opposed in all of the Np–Np pairs at 3.46 Å, half at 4.81 Å, all at 6.66 Å, none at 6.92 Å and none at 6.94 Å", "energy_meV_per_magnetic_atom": -5.6}, {"order": "spins opposed in all of the Np–Np pairs at 3.46 Å, none at 4.81 Å, none at 6.66 Å, none at 6.92 Å and none at 6.94 Å", "energy_meV_per_magnetic_atom": -5.4}, {"order": "spins opposed in all of the Np–Np pairs at 3.46 Å, half at 4.81 Å, none at 6.66 Å, none at 6.92 Å and all at 6.94 Å", "energy_meV_per_magnetic_atom": -5.2}, {"order": "parallel spins", "energy_meV_per_magnetic_atom": 0}]}, "ground_state": {"method": "r²SCAN+U", "program": "dft", "energy_above_hull_meV_per_atom": 45}, "notes_on_the_results": {"notes": ["By their coarse meshes of k-points, the list's energies can be several meV off.", "Spins are opposed in all of the Np–Np pairs at 3.46 Å and in half at 4.81 Å. The spins form alternating (112) layers, 2.8 Å apart.", "This is the lowest state found from 15 collinear starts. The list's distances and energies, per Np, are from rougher runs with fewer k-points, on the structure relaxed from parallel spins. With the full k-points, and relaxed only where that promised a gain, this state lies 5.7 meV per Np below parallel spins. Relaxing this order promised next to no gain, so its structure is the one to which the parallel start relaxed. The list leaves out further states, from −5.2 up.", "The electrons with a U may settle in several states, and this is the lowest that a search found in this cell."]}}